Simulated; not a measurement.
{"molecule": "Sn(OH)2", "what": "The cross section and rate for the ionisation of dihydroxotin by electrons, with its polarisability, in the gas", "formula": "H2O2Sn", "ligands": {"OH": "hydroxo"}, "about": "Each species is calculated as one molecule in vacuum, in its lowest form found. Molecules are chosen to fill series, and some have never been made.", "series": ["The ions of M(OH)2, in the gas", "The ions of Sn(OH)X, in the gas", "The ions of SnX2, in the gas", "The ions of SnCp₂₋ₙ(OH)ₙ, in the gas", "The ions of SnHₙ(OH)2, in the gas", "The ions of SnH₂₋ₙ(OH)ₙ, in the gas", "The ions of SnMeₙ(OH)2, in the gas", "The ions of SnMe₂₋ₙ(OH)ₙ, in the gas", "The ions of SnFₙ(OH)2, in the gas", "The ions of SnF₂₋ₙ(OH)ₙ, in the gas", "The ions of SnClₙ(OH)2, in the gas", "The ions of SnCl₂₋ₙ(OH)ₙ, in the gas", "The ions of Sn(hmds)₂₋ₙ(OH)ₙ, in the gas", "The ions of Sn(OH)ₙ, in the gas", "The ions of Sn(OH)₂₋ₙ(acac)ₙ, in the gas", "The ions of Sn(OH)₂₋ₙ(Me-amd)ₙ, in the gas", "The ions of Sn(OH)₂₋ₙ(dmamp)ₙ, in the gas"], "method": {"structure": "The lowest form found of the neutral, a singlet, from starts that the learned potential OrbMol-v2 proposed. It was relaxed in ωB97X-D3(BJ), in PySCF.", "cross_section": "The binary-encounter-Bethe (BEB) model of Kim and Rudd (Phys. Rev. A 50, 3954), a formula with no fitted constant, on the binding and kinetic energies of Hartree–Fock orbitals from PySCF 2.15.1. Those are in def2-TZVP. The level with the largest share (91%) of the orbital that ωB97X-D3(BJ)'s ion lacks is moved to ωB97M-V's vertical ionisation energy, as is any that lies above that, and the others keep Hartree–Fock's energies, which are often too deep. The rates depend strongly on those levels, so they're rougher than the peak. It's the total over all the ions that a collision gives, but leaves out excitation followed by autoionisation. Orbitals of like energies are listed together. Atoms beyond Ne have that basis uncontracted, and SBKJC core potentials, after Huo and Kim (Chem. Phys. Lett. 319, 576). Ionisation from those cores is left out.", "on_G₀W₀'s_levels": "The same sum, on ωB97X-D3(BJ)'s orbitals in that basis, with their binding energies from PySCF's G₀W₀ (density-fitted, by analytic continuation), and with no level moved. Each estimates a band of the photoelectron spectrum, without spin–orbit coupling, though beyond about 20 eV a real band often breaks up into satellites. Levels that DFT puts deeper than 40 eV only keep DFT's energies, and are marked so. A level's make-up is Löwdin's, in the free atoms' orbitals.", "dipole_and_polarisability": "ωB97M-V without its VV10 term, in PySCF, with all electrons in x2c-TZVPPall and diffuse functions. The polarisability is the electronic part alone, from the dipole in small static fields."}, "checks_against_measurements": ["On 13 measured peak cross sections of main-group molecules (etchants, CO2 and halides of Si, Ga, Ge and Sn), BEB on Hartree–Fock's levels is off by a mean of 1.54 Å² (20.6%), and it misses the limits that were set beforehand (20% in values, 50% in their differences, and 85% of those with the right sign). Its mean signed error is -9.8%, and its largest is 3.71 Å². Its differences between related molecules are 38% off, and 10 of the 11 that are clearly not zero have the right sign. On those 13, BEB on G₀W₀'s levels is off by 22.7%, and misses the limits too. On 7 more (alcohols, oxides of nitrogen and C2H2), which are too few to judge, the two are off by 12.5% and 20.6%, or 16.1% and 19.5% with a rough value for SiMe4.", "The rates, and the cross sections away from the peak, aren't checked.", "On 240 measured photoelectron bands up to 20 eV, of 50 small closed-shell molecules with no metal (matched in order), G₀W₀ is off by a mean of 0.24 eV (1.6%) and at most 1.0 eV, which passes the limit of 3% that was set beforehand. On 58 measured first bands of closed shells, many with heavy atoms, G₀W₀ is off by a mean of 0.15 eV (1.3%) and at most 0.5 eV, which passes the limit of 3% that was set beforehand. Radicals' aren't checked.", "On 16 measured polarisabilities (of hydrides, halides, three metallocenes and OsO4), ωB97M-V is off by a mean of 0.31 Å³ (3.6%), which passes the limit of 6% that was set beforehand, as do its trends. It had no case like this one, so this counts as unchecked."], "vertical_ionisation_energy_eV": {"ωB97M-V": 9.87, "PBE0-D3(BJ)": 9.73, "r²SCAN-D4": 9.64, "B2GP-PLYP-D3(BJ)": 9.95, "CCSD(T)": 9.96}, "Hartree–Fock_orbitals_[binding_eV,kinetic_eV,electrons]": [[10.0, 24.6, 2, "moved to the ionisation energy"], [12.6, 58.5, 2], [13.4, 55.0, 4], [14.7, 50.7, 2], [17.3, 49.5, 2], [18.5, 40.3, 2], [34.8, 71.7, 4], [558.6, 794.5, 4]], "BEB_cross_section_Å²": {"10 eV": 0.0191, "12 eV": 0.342, "15 eV": 1.07, "20 eV": 2.62, "30 eV": 4.86, "50 eV": 6.69, "70 eV": 7.15, "100 eV": 7.05, "200 eV": 5.73, "500 eV": 3.44, "1000 eV": 2.1}, "its_peak": {"eV": 78, "Å²": 7.18}, "BEB_rate_coefficient_for_Maxwellian_electrons_m³_per_s": {"kT = 2 eV": {"value": 1.8e-16, "with_the_methods'_highest_and_lowest_ionisation_energies": [1.7e-16, 2.1e-16]}, "kT = 3 eV": {"value": 1.5e-15, "with_the_methods'_highest_and_lowest_ionisation_energies": [1.4e-15, 1.6e-15]}, "kT = 5 eV": {"value": 9.5e-15, "with_the_methods'_highest_and_lowest_ionisation_energies": [9.4e-15, 1e-14]}, "kT = 10 eV": {"value": 4.9e-14, "with_the_methods'_highest_and_lowest_ionisation_energies": [4.9e-14, 5.1e-14]}}, "on_G₀W₀'s_levels": {"G₀W₀_levels_[binding_eV,kinetic_eV,electrons,make-up]": [[9.9, 32.6, 2, "39% O 2p, 36% Sn 5s"], [11.1, 59.9, 2, "99% O 2p"], [11.8, 51.5, 2, "87% O 2p"], [12.0, 58.4, 2, "92% O 2p"], [13.4, 48.7, 2, "63% O 2p"], [16.0, 51.0, 2, "72% O 2p"], [17.2, 37.8, 2, "60% O 2p, 28% Sn 5s"], [29.9, 72.1, 4, "74% O 2s"], [522.2, 793.9, 4, "100% O 1s", "DFT's"]], "BEB_cross_section_Å²": {"10 eV": 0.0099, "12 eV": 0.357, "15 eV": 1.42, "20 eV": 3.21, "30 eV": 5.61, "50 eV": 7.62, "70 eV": 8.1, "100 eV": 7.94, "200 eV": 6.42, "500 eV": 3.83, "1000 eV": 2.34}, "its_peak": {"eV": 76, "Å²": 8.12}, "BEB_rate_coefficient_for_Maxwellian_electrons_m³_per_s": {"kT = 2 eV": 2.2e-16, "kT = 3 eV": 1.8e-15, "kT = 5 eV": 1.2e-14, "kT = 10 eV": 5.8e-14}, "agreement": "Its first level, at 9.92 eV, is within 1% of ωB97M-V's vertical ionisation energy. Its peak is 13% above that on Hartree–Fock's levels, and its rate at kT = 3 eV is 22% above theirs."}, "in_ωB97M-V": {"dipole_moment_D": 2.58, "mean_polarisability_Å³": 7.4}, "atoms_in_ωB97X-D3(BJ)_Å": "Sn 0.000 0.000 0.000; O 1.762 0.188 -0.895; H 2.094 1.078 -1.031; O 0.073 -1.959 -0.115; H 0.878 -2.275 -0.540", "run_times": ["ωB97X-D3(BJ) relaxations of a neutral species, with its vibrations, and its single points in four functionals and with spin–orbit coupling, and its ions at that structure, its Hartree–Fock orbitals and its dipole in small fields, in PySCF (5 atoms): 213 s on 4 vCPUs (AMD EPYC).", "ωB97X-D3(BJ) single points of a neutral and its cation, with the neutral's Hartree–Fock orbitals and G0W0 levels, in PySCF (5 atoms): 27 s on 4 vCPUs (Intel Xeon)."]}